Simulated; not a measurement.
{"formula": "KHf2(PO4)3", "space_group": "R-3c", "property": "band gap", "method": {"name": "HSE06, without phonons or spin–orbit coupling, but for the values that name the coupling", "program": "dft"}, "notes": ["HSE06's band edges were sought on its k-mesh, at points where the ground state's bands lie at or near their edges, and where its own levels pointed to a narrower gap. So a place that symmetry doesn't fix is usually taken from those bands, and is only rough.", "The change that spin–orbit coupling makes to the gap is from HSE06 made self-consistent with it.", "Coordinates of k are in the reciprocal axes of the conventional cell."], "structure": {"cell": {"a": 8.73, "c": 23.877}, "sites": [["K", "6b", 0, 0, 0], ["Hf", "12c", 0, 0, 0.1494], ["P", "18e", 0.287, 0, 0.25], ["O", "36f", 0.0258, 0.1982, 0.9041], ["O", "36f", 0.0431, 0.2103, 0.1987]], "relaxed_in": "r²SCAN", "starting_structure": "a calculated one from the Materials Cloud three-dimensional crystals database, as copied in the data set Massive Atomic Diversity"}, "values": {"band_gap_eV": 7.03, "gap_type": "indirect, but nearly direct", "valence_top_at": "Γ", "conduction_bottom_at": "near k = (0, 0, 0.83)", "least_direct_gap_eV": 7.06, "least_direct_gap_at": "near k = (0, 0, 0.69)", "band_gap_with_spin_orbit_eV": 7.01, "least_direct_gap_with_spin_orbit_eV": 7.04}, "ground_state": {"method": "r²SCAN", "program": "dft", "energy_above_hull_meV_per_atom": 0, "band_gap_eV": 5.8, "band_gap_with_spin_orbit_eV": 5.76, "magnetic_order": "none"}, "notes_on_the_results": {"notes": ["At their nearest, the two edges' k-points lie 0.22 Å⁻¹ apart."], "on_the_method": {"known_error": "In our tests on 19 crystals other than halides to which it gave over 6 eV, HSE06 missed the measured gap, mostly an edge of absorption, by 0.65 eV on average, and was usually too narrow."}}, "run_times": {"this_property": ["HSE06 single point with band energies (36 atoms, 16 k-points, bands at 4 k-points): 36 s on 16 vCPUs (AMD EPYC).", "HSE06 single point with band energies (36 atoms, 2×2×2 k-mesh, bands at 2 k-points): 24 s on 16 vCPUs (AMD EPYC).", "HSE06+SOC single point with band energies (36 atoms, 2×2×2 k-mesh, bands at 2 k-points): 91 s on 32 vCPUs (AMD EPYC).", "Together these used 65 vCPU-minutes."]}}